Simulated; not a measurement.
{"formula": "LiCrO2", "space_group": "R-3m", "property": "electric field gradients and quadrupole couplings", "method": {"name": "r²SCAN+U (U = 1 eV on Cr)", "program": "dft", "known_error": "In our tests on 74 crystals, none a known magnet or with a U, 83 quadrupole couplings lay typically 10% from the measured ones, but small ones can be far off, and in four salts with nearly degenerate d orbitals Fe's Mössbauer splittings were mostly 1.6 to 3 times too large."}, "notes": ["The gradients are for atoms at rest. Vzz is the tensor's principal value of largest size. A coupling is the size of eQVzz/h, for the isotope's tabulated quadrupole moment Q (Stone, IAEA, INDC(NDS)-0833, 2021).", "The gradients are those of the magnetic state, whose order, uneven filling of the orbitals or slight distortion can give a site a gradient or an asymmetry that the structure's symmetry forbids. Where it makes a site's atoms differ, the largest is given. An NQR line leaves out the hyperfine field of that order, which would split it.", "The remaining notes are on the crystal's structure and ground state.", "In our tests on oxides, the gap in r²SCAN with a U missed measured ones by 0.5 eV on average, and was about as often too wide as too narrow.", "r²SCAN+U can choose the wrong magnetic order, or give one to a crystal that really has none."], "caution": "The crystal's structure or ground state is in some doubt; see the notes after the results.", "values": {"sites": {"Li": {"Vzz_1e21_V_per_m2": 0.034, "asymmetry": 0.08, "Vzz_axis": "at 58° to its shortest bond (to O)", "isotope": "7Li", "quadrupole_coupling_size_MHz": 0.032, "highest_NQR_line_MHz": 0.016}, "Cr": {"Vzz_1e21_V_per_m2": -0.31, "asymmetry": 0.61, "isotope": "53Cr", "quadrupole_coupling_size_MHz": 1.13, "highest_NQR_line_MHz": 0.601}, "O": {"Vzz_1e21_V_per_m2": -1.31, "asymmetry": 0.14, "isotope": "17O", "quadrupole_coupling_size_MHz": 0.81, "highest_NQR_line_MHz": 0.242}}}, "structure": {"cell": {"a": 2.9, "c": 14.382}, "sites": [["Li", "3a", 0, 0, 0], ["Cr", "3b", 0, 0, 0.5], ["O", "6c", 0, 0, 0.2424]], "relaxed_in": "r²SCAN+U (U = 1 eV on Cr)", "starting_structure": "a measured one from the Crystallography Open Database"}, "ground_state": {"method": "r²SCAN+U", "program": "dft", "energy_above_hull_meV_per_atom": 0, "magnetic_order": "antiferromagnetic"}, "notes_on_the_results": {"notes": ["The remaining notes are on the crystal's structure and ground state.", "A non-collinear magnetic order, of which none was calculated, is likely to be lower.", "In its magnetic order, a distortion strains the crystal by up to 0.3% and shifts atoms by up to 0.02 Å, which is averaged out in the structure that is given."]}, "run_times": {"this_property": ["r²SCAN+U single point with electric field gradients (16 atoms, 400 k-points, spin-polarised): 24 s on 16 vCPUs (AMD EPYC)."]}}